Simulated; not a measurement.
{"formula": "AgNO3", "space_group": "Pbca", "property": "band gap", "method": {"name": "HSE06, without phonons or spin–orbit coupling, but for the values that name the coupling", "program": "dft", "known_error": "In our tests on 80 compounds of Cu or Ag, HSE06 missed the measured gap by 0.35 eV on average, and was usually too narrow."}, "structure": {"cell": {"a": 6.945, "b": 7.258, "c": 10.09}, "sites": [["Ag", "8c", 0.1113, 0.0253, 0.1199], ["N", "8c", 0.1251, 0.133, 0.4033], ["O", "8c", 0.0055, 0.2101, 0.3292], ["O", "8c", 0.1324, 0.1702, 0.5252], ["O", "8c", 0.2379, 0.0153, 0.356]], "relaxed_in": "r²SCAN", "starting_structure": "a measured one from the Crystallography Open Database"}, "values": {"band_gap_eV": 3.78, "gap_type": "direct", "valence_top_at": "Γ", "conduction_bottom_at": "Γ", "least_direct_gap_eV": 3.78, "band_gap_with_spin_orbit_eV": 3.76}, "ground_state": {"method": "r²SCAN", "program": "dft", "energy_above_hull_meV_per_atom": 0, "band_gap_eV": 2.4, "magnetic_order": "none"}, "notes_on_the_results": {"notes": ["The gap with spin–orbit coupling is HSE06's, less the 0.02 eV that the coupling takes from the gap in r²SCAN on this structure."]}, "run_times": {"this_property": ["HSE06 single point with band energies (40 atoms, 24 k-points, bands at 4 k-points): 58 s on 32 vCPUs (AMD EPYC).", "r²SCAN+SOC single point with band energies (40 atoms, 24 k-points, with a search for the band edges over many further k-points): 32 s on 16 vCPUs (AMD EPYC).", "Together these used 39 vCPU-minutes.", "Of these, the runs added for a study of the band edges with spin–orbit coupling (methods run: r²SCAN+SOC) used 8.5 vCPU-minutes.", "A calculation may also rest on runs that weren't added for it."]}}